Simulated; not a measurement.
{"formula": "IrCuGaAl", "space_group": "Cmme", "property": "optical response and colour of a metal", "method": {"name": "r²SCAN", "program": "dft", "known_error": "In our tests on 21 metals, its reflectance near 633 nm missed the measured one by 4 percentage points in the median, but by 19 to 28 in copper, TiN and AuAl₂, and in an earlier test by 38 in VN."}, "notes": ["The spectrum is that of independent particles, without local fields or spin–orbit coupling. The free electrons' damping isn't calculated, but taken as 0.1 eV. The transitions between bands are smeared by 0.1 eV, and their lifetimes, which would smooth peaks and dips, are left out.", "A reflectance is a flat surface's at normal incidence, and the colour is that of its mirror reflection in daylight. They and ε are means over polarisations. The film is free-standing and has that mean ε, and the sunlight is AM1.5G. The sphere is far smaller than the wavelength, and a value for a range is a mean over photon energy. The dip is the lowest clear local minimum from 390 to 750 nm, and its place is only rough.", "r²SCAN puts the filled d bands of Cu too high, so any transitions from them begin too low, in a true metal by some tenths of an eV.", "The lowest plasmon is taken as the first energy at which ε₁ rises through zero with an ε₂ under 2, or under 5 if that zero is sharp. The strongest peak of energy loss can lie far higher. Over 8 eV ε₁ often grazes zero, so the plasmon can be many eV wide, and another zero could have counted. Its energy hasn't been tested against measurement."], "values": {"unscreened_plasma_energy_of_free_electrons_eV": 2.29, "least_unscreened_plasma_energy_over_polarisations_eV": 2.12, "polarisation_of_plasmon_and_onset": "along a", "lowest_plasmon_eV": 19.05, "interband_onset_eV": 0.62, "reflectance_percent": {"450 nm": 49, "550 nm": 49, "633 nm": 55, "650 nm": 56}, "permittivity_at_633_nm": {"ε1": 13, "ε2": 28}, "dip_in_reflectance": {"wavelength_nm": 480, "reflectance_percent": 48}, "interband_ε2": {"0.5 eV": 0.12, "0.75 eV": 2.0, "1 eV": 4.7, "1.25 eV": 11, "1.5 eV": 16, "2 eV": 26, "3 eV": 20, "5 eV": 11}, "colour_CIELAB": {"L*": 76, "a*": 3, "b*": 2, "C*": 4}, "sunlight_absorbed_by_an_opaque_piece_percent": 51, "daylight_through_a_10_nm_film_percent": 20, "width_of_hyperbolic_range_eV": 0.0, "absorption_of_a_small_sphere_in_water_um2_per_um3": {"400 to 700 nm": 8.7, "700 to 1350 nm": 1.6}, "mean_interband_ε2_from_800_to_2500_nm": 6.9}, "structure": {"cell": {"a": 5.038, "b": 8.126, "c": 5.234}, "sites": [["Ir", "4g", 0, 0.25, 0.3148], ["Cu", "4a", 0.25, 0, 0], ["Ga", "4b", 0.25, 0, 0.5], ["Al", "4g", 0, 0.25, 0.8307]], "relaxed_in": "r²SCAN", "starting_structure": "a calculated one, made by putting other elements into a structure from the Materials Project or the Crystallography Open Database and relaxing it with the learned potential PET-OMat"}, "ground_state": {"method": "r²SCAN", "program": "dft", "energy_above_hull_meV_per_atom": 17, "magnetic_order": "none"}, "notes_on_the_results": {"notes": ["The free electrons' plasma energy is 2.29 eV (2.4 along a, 2.3 along b and 2.1 along c). The plasmon is given for light polarised along a, where the crystal conducts best. That polarisation's ε₁ first rises through zero at 0.46 eV, but with an ε₂ of 5.6 that is too damped to count as a plasmon. The lowest zero that is sharp, or has little loss, is the plasmon at 19.05 eV.", "Up to 8 eV, the mean ε₂ of the transitions between bands has a local peak of 31 at 1.9 eV. For light polarised along a, the ε₂ of the transitions between bands first reaches 1 at 0.62 eV. A clear window, in which it stays under 1 just above the plasmon, is looked for only where the plasmon lies under 5 eV.", "At 633 nm, depending on the polarisation, it reflects 55% along a, 52% along b and 57% along c, a contrast of 5 points.", "The absorption of a small sphere of it in water has no strong, clear peak between 0.5 and 5 eV, but rises to 44 μm² per μm³ by 5 eV. The sphere's plasmon needs ε₁ near −3.5 and a small ε₂.", "From 3.75 eV to 6.37 eV, ε₁ is negative for one polarisation and positive for another, and that is the widest of several such stretches. But to count as hyperbolic it has to be larger in size than ε₂ in both, and no such range is 0.05 eV wide. Within that stretch it comes nearest at 4.60 eV, where ε is 1.1 + 12i along a, 2.7 + 14i along b and −1.8 + 11i along c."]}, "run_times": {"this_property": ["r²SCAN single point with independent-particle optics (8 atoms, 576 k-points, 288-point k-mesh for the optics, 97 bands, k·p interpolation between the k-points): 70 s on 4 vCPUs (AMD EPYC)."]}}